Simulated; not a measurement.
{"material": "amorphous B₀.₉Y₀.₁O₁.₅ on GaN", "family": "amorphous insulators on GaN and silicon carbide", "design": {"channel": "GaN", "host": "B", "guest": "Y", "share": 0.1, "nitrogen": 0}, "what": "one periodic stack of amorphous B₀.₉Y₀.₁O₁.₅ and GaN(0001), with two interfaces", "formula": "Ga120Y5B47H18N120O87", "method": "Quenched from the melt with the learned potential PET-MAD, and partly relaxed in r²SCAN with the channel's inner planes held. The barriers use this stack's line-up, HSE06 edges for the channel, and dielectric-dependent PBE0 edges for the vibrating glass. The channel is two mirrored halves, whose backs are capped with hydrogen and face each other across a gap.", "check_against_measurements": {"summary": "Barriers for holes were compared with 18 photoemission values from three groups, mostly of simple oxides on GaN. A change of insulator within one group's values was 0.63 eV off, against 1.03 eV for predicting no change, but among the metal oxides alone it was hardly better than predicting no change. Barriers for electrons failed the same check (1.6 eV off, no better than no change), and oxynitrides, the interface's own dipole and the other properties are unchecked.", "properties": {"barrier for holes": {"bar": "missed, with an error in a change of 0.63 eV, where 0.5 was allowed and predicting no change gives 1.03", "least_change_taken_as_resolved": "0.65 eV"}}, "failed": {"barrier for electrons": "an error in a change of 1.63 eV, against a bar of 0.50 and 1.60 for predicting no change"}}, "known_limit": "Against 12 measured cases on GaN and SiC, ten of this method's conduction edges were within about 0.8 eV, as often high as low. MgO's was about 3 eV too low, and that of an oxide of Al and Ti 1.5 eV too high. So a change in the barrier for electrons between insulators was no better than predicting none.", "caveats": ["By our own rule, a cell is partly crystallised if its cations' strongest Bragg peak is over half a perfect crystal's. Glassy ones have 0.15 to 0.4 of it, and some lie between.", "The hybrid's gaps of these glasses can miss those of real films by about 2 eV either way. Silica's is 9.9 eV against a measured 8.9 (Afanas'ev and Stesmans, 2000), and MgO's barriers on GaN are 2.3 eV for holes and 0.1 for electrons, against a measured 1.2 and 2.8 (Supardan and colleagues, 2019)."], "quench_ps": 13.8, "partly_crystallised": false, "strongest_bragg_peak_of_the_cations": 0.17, "barriers_ev": {"electrons": 4.818, "holes": 1.24}, "r2scan_gap_at_one_k_point_ev": 1.482, "largest_force_left_ev_angstrom": 0.101, "structure_from_learned_potential": {"lattice_angstrom": [[9.567, 5.524, 0.0], [-9.567, 5.524, 0.0], [0.0, 0.0, 47.004]], "sites_fractional": [["Ga", 0.0056, 0.5023, 0.5964], ["Ga", 0.1603, 0.8231, 0.5972], ["Ga", 0.9943, 0.9943, 0.5959], ["Ga", 0.1643, 0.3308, 0.5947], ["Ga", 0.3342, 0.6654, 0.5951], ["Ga", 0.3169, 0.1529, 0.5993], ["Ga", 0.4942, 0.4937, 0.5989], ["Ga", 0.6659, 0.8303, 0.5949], ["Ga", 0.4994, 0.998, 0.5955], ["Ga", 0.669, 0.3466, 0.5982], ["Ga", 0.8248, 0.6484, 0.5963], ["Ga", 0.843, 0.172, 0.5985], ["N", 0.1707, 0.6659, 0.5817], ["N", 0.3295, 0.9942, 0.5846], ["N", 0.1604, 0.1611, 0.5825], ["N", 0.3339, 0.4974, 0.5833], ["N", 0.5016, 0.8345, 0.5814], ["N", 0.4897, 0.3223, 0.5856], ["N", 0.6628, 0.6609, 0.5838], ["N", 0.8306, 0.9997, 0.5835], ["N", 0.6697, 0.1718, 0.5869], ["N", 0.8387, 0.4945, 0.581], ["N", 0.9915, 0.8236, 0.5839], ["N", 0.001, 0.3353, 0.5822], ["Ga", 0.167, 0.6664, 0.5411], ["Ga", 0.3324, 0.9993, 0.5422], ["Ga", 0.1664, 0.166, 0.5414], ["Ga", 0.334, 0.4998, 0.5416], ["Ga", 0.5, 0.8334, 0.5407], ["Ga", 0.4982, 0.3314, 0.5428], ["Ga", 0.6661, 0.6655, 0.5418], ["Ga", 0.8333, 0.0006, 0.5417], ["Ga", 0.6682, 0.1684, 0.5429], ["Ga", 0.8345, 0.4993, 0.5407], ["Ga", 0.9988, 0.8315, 0.542], ["Ga", 0.9999, 0.3341, 0.5413], ["N", 0.0, 0.5, 0.528], ["N", 0.1667, 0.8333, 0.528], ["N", 0.0, 0.0, 0.528], ["N", 0.1667, 0.3333, 0.528], ["N", 0.3333, 0.6667, 0.528], ["N", 0.3333, 0.1667, 0.528], ["N", 0.5, 0.5, 0.528], ["N", 0.6667, 0.8333, 0.528], ["N", 0.5, 0.0, 0.528], ["N", 0.6667, 0.3333, 0.528], ["N", 0.8333, 0.6667, 0.528], ["N", 0.8333, 0.1667, 0.528], ["Ga", 0.0, 0.5, 0.4864], ["Ga", 0.1667, 0.8333, 0.4864], ["Ga", 0.0, 0.0, 0.4864], ["Ga", 0.1667, 0.3333, 0.4864], ["Ga", 0.3333, 0.6667, 0.4864], ["Ga", 0.3333, 0.1667, 0.4864], ["Ga", 0.5, 0.5, 0.4864], ["Ga", 0.6667, 0.8333, 0.4864], ["Ga", 0.5, 0.0, 0.4864], ["Ga", 0.6667, 0.3333, 0.4864], ["Ga", 0.8333, 0.6667, 0.4864], ["Ga", 0.8333, 0.1667, 0.4864], ["N", 0.1667, 0.6667, 0.4728], ["N", 0.3333, 1.0, 0.4728], ["N", 0.1667, 0.1667, 0.4728], ["N", 0.3333, 0.5, 0.4728], ["N", 0.5, 0.8333, 0.4728], ["N", 0.5, 0.3333, 0.4728], ["N", 0.6667, 0.6667, 0.4728], ["N", 0.8333, 1.0, 0.4728], ["N", 0.6667, 0.1667, 0.4728], ["N", 0.8333, 0.5, 0.4728], ["N", 0.0, 0.8333, 0.4728], ["N", 1.0, 0.3333, 0.4728], ["Ga", 0.1667, 0.6667, 0.4312], ["Ga", 0.3333, 1.0, 0.4312], ["Ga", 0.1667, 0.1667, 0.4312], ["Ga", 0.3333, 0.5, 0.4312], ["Ga", 0.5, 0.8333, 0.4312], ["Ga", 0.5, 0.3333, 0.4312], ["Ga", 0.6667, 0.6667, 0.4312], ["Ga", 0.8333, 1.0, 0.4312], ["Ga", 0.6667, 0.1667, 0.4312], ["Ga", 0.8333, 0.5, 0.4312], ["Ga", 0.0, 0.8333, 0.4312], ["Ga", 1.0, 0.3333, 0.4312], ["N", 0.0, 0.5, 0.4175], ["N", 0.1667, 0.8333, 0.4175], ["N", 0.0, 0.0, 0.4175], ["N", 0.1667, 0.3333, 0.4175], ["N", 0.3333, 0.6667, 0.4175], ["N", 0.3333, 0.1667, 0.4175], ["N", 0.5, 0.5, 0.4175], ["N", 0.6667, 0.8333, 0.4175], ["N", 0.5, 0.0, 0.4175], ["N", 0.6667, 0.3333, 0.4175], ["N", 0.8333, 0.6667, 0.4175], ["N", 0.8333, 0.1667, 0.4175], ["Ga", 0.0, 0.5, 0.3759], ["Ga", 0.1667, 0.8333, 0.3759], ["Ga", 0.0, 0.0, 0.3759], ["Ga", 0.1667, 0.3333, 0.3759], ["Ga", 0.3333, 0.6667, 0.3759], ["Ga", 0.3333, 0.1667, 0.3759], ["Ga", 0.5, 0.5, 0.3759], ["Ga", 0.6667, 0.8333, 0.3759], ["Ga", 0.5, 0.0, 0.3759], ["Ga", 0.6667, 0.3333, 0.3759], ["Ga", 0.8333, 0.6667, 0.3759], ["Ga", 0.8333, 0.1667, 0.3759], ["N", 0.1667, 0.6667, 0.3623], ["N", 0.3333, 1.0, 0.3623], ["N", 0.1667, 0.1667, 0.3623], ["N", 0.3333, 0.5, 0.3623], ["N", 0.5, 0.8333, 0.3623], ["N", 0.5, 0.3333, 0.3623], ["N", 0.6667, 0.6667, 0.3623], ["N", 0.8333, 1.0, 0.3623], ["N", 0.6667, 0.1667, 0.3623], ["N", 0.8333, 0.5, 0.3623], ["N", 0.0, 0.8333, 0.3623], ["N", 1.0, 0.3333, 0.3623], ["H", 0.3333, 1.0, 0.3406], ["H", 0.1667, 0.1667, 0.3406], ["H", 0.3333, 0.5, 0.3406], ["H", 0.5, 0.8333, 0.3406], ["H", 0.6667, 0.6667, 0.3406], ["H", 0.6667, 0.1667, 0.3406], ["H", 0.8333, 0.5, 0.3406], ["H", 0.0, 0.8333, 0.3406], ["H", 1.0, 0.3333, 0.3406], ["Ga", 0.9978, 0.5029, 0.0007], ["Ga", 0.1666, 0.829, 0.9994], ["Ga", 0.9953, 0.9932, 0.9997], ["Ga", 0.1644, 0.3281, 0.9994], ["Ga", 0.3275, 0.6599, 0.0019], ["Ga", 0.3255, 0.1683, 0.9983], ["Ga", 0.4904, 0.4979, 0.9996], ["Ga", 0.6671, 0.8323, 0.0009], ["Ga", 0.4985, 0.0069, 0.0006], ["Ga", 0.6587, 0.3292, 0.0032], ["Ga", 0.8336, 0.6619, 0.0065], ["Ga", 0.834, 0.1668, 0.9986], ["N", 0.1664, 0.6668, 0.015], ["N", 0.3318, 0.0033, 0.013], ["N", 0.1567, 0.1581, 0.0141], ["N", 0.3267, 0.4943, 0.0154], ["N", 0.4997, 0.8357, 0.0116], ["N", 0.4926, 0.3343, 0.0139], ["N", 0.6655, 0.6647, 0.0132], ["N", 0.8315, 0.999, 0.0134], ["N", 0.6676, 0.1643, 0.014], ["N", 0.8271, 0.4939, 0.0153], ["N", 0.0008, 0.8289, 0.0141], ["N", 0.9981, 0.3345, 0.0121], ["Ga", 0.1668, 0.6671, 0.0557], ["Ga", 0.3331, 0.0013, 0.0548], ["Ga", 0.1659, 0.1659, 0.0551], ["Ga", 0.332, 0.4984, 0.0558], ["Ga", 0.4998, 0.834, 0.0549], ["Ga", 0.4977, 0.3332, 0.0552], ["Ga", 0.6649, 0.6658, 0.0558], ["Ga", 0.834, 0.0008, 0.055], ["Ga", 0.6674, 0.1657, 0.0555], ["Ga", 0.8331, 0.4982, 0.0567], ["Ga", 0.0022, 0.8346, 0.0559], ["Ga", 0.0004, 0.3335, 0.0545], ["N", 0.0, 0.5, 0.0689], ["N", 0.1667, 0.8333, 0.0689], ["N", 0.0, 0.0, 0.0689], ["N", 0.1667, 0.3333, 0.0689], ["N", 0.3333, 0.6667, 0.0689], ["N", 0.3333, 0.1667, 0.0689], ["N", 0.5, 0.5, 0.0689], ["N", 0.6667, 0.8333, 0.0689], ["N", 0.5, 0.0, 0.0689], ["N", 0.6667, 0.3333, 0.0689], ["N", 0.8333, 0.6667, 0.0689], ["N", 0.8333, 0.1667, 0.0689], ["Ga", 0.0, 0.5, 0.1105], ["Ga", 0.1667, 0.8333, 0.1105], ["Ga", 0.0, 0.0, 0.1105], ["Ga", 0.1667, 0.3333, 0.1105], ["Ga", 0.3333, 0.6667, 0.1105], ["Ga", 0.3333, 0.1667, 0.1105], ["Ga", 0.5, 0.5, 0.1105], ["Ga", 0.6667, 0.8333, 0.1105], ["Ga", 0.5, 0.0, 0.1105], ["Ga", 0.6667, 0.3333, 0.1105], ["Ga", 0.8333, 0.6667, 0.1105], ["Ga", 0.8333, 0.1667, 0.1105], ["N", 0.1667, 0.6667, 0.1241], ["N", 0.3333, 1.0, 0.1241], ["N", 0.1667, 0.1667, 0.1241], ["N", 0.3333, 0.5, 0.1241], ["N", 0.5, 0.8333, 0.1241], ["N", 0.5, 0.3333, 0.1241], ["N", 0.6667, 0.6667, 0.1241], ["N", 0.8333, 1.0, 0.1241], ["N", 0.6667, 0.1667, 0.1241], ["N", 0.8333, 0.5, 0.1241], ["N", 0.0, 0.8333, 0.1241], ["N", 1.0, 0.3333, 0.1241], ["Ga", 0.1667, 0.6667, 0.1658], ["Ga", 0.3333, 1.0, 0.1658], ["Ga", 0.1667, 0.1667, 0.1658], ["Ga", 0.3333, 0.5, 0.1658], ["Ga", 0.5, 0.8333, 0.1658], ["Ga", 0.5, 0.3333, 0.1658], ["Ga", 0.6667, 0.6667, 0.1658], ["Ga", 0.8333, 1.0, 0.1658], ["Ga", 0.6667, 0.1667, 0.1658], ["Ga", 0.8333, 0.5, 0.1658], ["Ga", 0.0, 0.8333, 0.1658], ["Ga", 1.0, 0.3333, 0.1658], ["N", 0.0, 0.5, 0.1794], ["N", 0.1667, 0.8333, 0.1794], ["N", 0.0, 0.0, 0.1794], ["N", 0.1667, 0.3333, 0.1794], ["N", 0.3333, 0.6667, 0.1794], ["N", 0.3333, 0.1667, 0.1794], ["N", 0.5, 0.5, 0.1794], ["N", 0.6667, 0.8333, 0.1794], ["N", 0.5, 0.0, 0.1794], ["N", 0.6667, 0.3333, 0.1794], ["N", 0.8333, 0.6667, 0.1794], ["N", 0.8333, 0.1667, 0.1794], ["Ga", 0.0, 0.5, 0.221], ["Ga", 0.1667, 0.8333, 0.221], ["Ga", 0.0, 0.0, 0.221], ["Ga", 0.1667, 0.3333, 0.221], ["Ga", 0.3333, 0.6667, 0.221], ["Ga", 0.3333, 0.1667, 0.221], ["Ga", 0.5, 0.5, 0.221], ["Ga", 0.6667, 0.8333, 0.221], ["Ga", 0.5, 0.0, 0.221], ["Ga", 0.6667, 0.3333, 0.221], ["Ga", 0.8333, 0.6667, 0.221], ["Ga", 0.8333, 0.1667, 0.221], ["N", 0.1667, 0.6667, 0.2346], ["N", 0.3333, 1.0, 0.2346], ["N", 0.1667, 0.1667, 0.2346], ["N", 0.3333, 0.5, 0.2346], ["N", 0.5, 0.8333, 0.2346], ["N", 0.5, 0.3333, 0.2346], ["N", 0.6667, 0.6667, 0.2346], ["N", 0.8333, 1.0, 0.2346], ["N", 0.6667, 0.1667, 0.2346], ["N", 0.8333, 0.5, 0.2346], ["N", 0.0, 0.8333, 0.2346], ["N", 1.0, 0.3333, 0.2346], ["H", 0.3333, 1.0, 0.2563], ["H", 0.1667, 0.1667, 0.2563], ["H", 0.3333, 0.5, 0.2563], ["H", 0.5, 0.8333, 0.2563], ["H", 0.6667, 0.6667, 0.2563], ["H", 0.6667, 0.1667, 0.2563], ["H", 0.8333, 0.5, 0.2563], ["H", 0.0, 0.8333, 0.2563], ["H", 1.0, 0.3333, 0.2563], ["B", 0.4024, 0.5968, 0.9505], ["O", 0.1373, 0.6741, 0.9257], ["O", 0.1646, 0.301, 0.9614], ["O", 0.2271, 0.4966, 0.7143], ["Y", 0.3179, 0.4082, 0.6754], ["B", 0.1181, 0.0145, 0.6478], ["O", 0.6202, 0.6195, 0.9079], ["O", 0.146, 0.6619, 0.6749], ["B", 0.3362, 0.6292, 0.7046], ["O", 0.1604, 0.6822, 0.8172], ["B", 0.1661, 0.3681, 0.85], ["O", 0.5511, 0.8893, 0.9432], ["B", 0.0368, 0.5617, 0.9414], ["O", 0.7528, 0.9978, 0.8549], ["O", 0.7367, 0.9159, 0.7711], ["O", 0.1752, 0.7492, 0.8654], ["O", 0.5122, 0.8169, 0.8712], ["O", 0.4163, 0.3193, 0.6978], ["O", 0.2325, 0.5042, 0.8524], ["O", 0.5979, 0.2271, 0.9185], ["B", 0.2402, 0.3383, 0.8974], ["B", 0.8573, 0.1271, 0.9332], ["B", 0.5044, 0.1333, 0.7842], ["B", 0.5811, 0.2074, 0.947], ["Y", 0.8363, 0.1236, 0.755], ["O", 0.1099, 0.1801, 0.7093], ["O", 0.783, 0.26, 0.6874], ["O", 0.884, 0.8145, 0.7645], ["O", 0.3077, 0.1907, 0.9607], ["O", 0.0299, 0.5302, 0.6347], ["O", 0.4184, 0.6211, 0.9214], ["O", 0.0673, 0.29, 0.8287], ["O", 0.1607, 0.3323, 0.6338], ["O", 0.4048, 0.0608, 0.8043], ["O", 0.6366, 0.8292, 0.6348], ["B", 0.171, 0.9583, 0.6975], ["O", 0.3526, 0.8771, 0.9231], ["O", 0.7162, 0.4777, 0.9227], ["B", 0.7163, 0.6, 0.9218], ["O", 0.9849, 0.4297, 0.9311], ["B", 0.2373, 0.7686, 0.6922], ["O", 0.9944, 0.7352, 0.8352], ["O", 0.9892, 0.9787, 0.6353], ["O", 0.7202, 0.5045, 0.6259], ["O", 0.2126, 0.0553, 0.8277], ["O", 0.8662, 0.098, 0.7013], ["B", 0.6235, 0.5435, 0.7823], ["O", 0.6726, 0.3644, 0.8776], ["O", 0.524, 0.4562, 0.8007], ["O", 0.6724, 0.0942, 0.724], ["O", 0.6349, 0.3596, 0.6805], ["B", 0.3567, 0.1275, 0.8217], ["O", 0.5893, 0.2801, 0.7898], ["O", 0.813, 0.6077, 0.8683], ["O", 0.4768, 0.5412, 0.9627], ["O", 0.9559, 0.2176, 0.9151], ["O", 0.5244, 0.0808, 0.7606], ["B", 0.6319, 0.9054, 0.8625], ["O", 0.5032, 0.4877, 0.639], ["O", 0.6139, 0.1787, 0.6506], ["Y", 0.8071, 0.8737, 0.6732], ["O", 0.209, 0.8558, 0.962], ["B", 0.5048, 0.8111, 0.6366], ["O", 0.0238, 0.632, 0.776], ["O", 0.3262, 0.7469, 0.7087], ["O", 0.0032, 0.3115, 0.7258], ["B", 0.0934, 0.4532, 0.7245], ["O", 0.1301, 0.7827, 0.6348], ["B", 0.4768, 0.551, 0.9065], ["B", 0.8391, 0.8243, 0.952], ["B", 0.5971, 0.0492, 0.655], ["O", 0.82, 0.7085, 0.9384], ["B", 0.0315, 0.2734, 0.6478], ["O", 0.9919, 0.5803, 0.9668], ["O", 0.9171, 0.8566, 0.8648], ["O", 0.3921, 0.4361, 0.8921], ["B", 0.0874, 0.5919, 0.7961], ["B", 0.6857, 0.2743, 0.6734], ["O", 0.5139, 0.1877, 0.7168], ["B", 0.7455, 0.1219, 0.6969], ["B", 0.6482, 0.5502, 0.6446], ["O", 0.7772, 0.9922, 0.9218], ["O", 0.7097, 0.8277, 0.9595], ["O", 0.1674, 0.2728, 0.87], ["O", 0.5041, 0.9445, 0.6362], ["B", 0.0063, 0.9531, 0.7732], ["O", 0.8948, 0.2285, 0.7945], ["O", 0.6349, 0.3099, 0.9656], ["Y", 0.2867, 0.6609, 0.8837], ["B", 0.2252, 0.8021, 0.9381], ["B", 0.0992, 0.0849, 0.7285], ["O", 0.133, 0.9489, 0.7794], ["O", 0.4358, 0.623, 0.6902], ["B", 0.7249, 0.4753, 0.8586], ["B", 0.8927, 0.7659, 0.7347], ["B", 0.9084, 0.7372, 0.8563], ["O", 0.9924, 0.9881, 0.8049], ["O", 0.7164, 0.3065, 0.7474], ["B", 0.1125, 0.725, 0.8401], ["O", 0.0579, 0.2994, 0.6763], ["B", 0.6624, 0.3598, 0.906], ["B", 0.745, 0.8028, 0.7711], ["O", 0.8246, 0.149, 0.9599], ["O", 0.6412, 0.6732, 0.7781], ["B", 0.0069, 0.2209, 0.7025], ["O", 0.6566, 0.0122, 0.6756], ["O", 0.1726, 0.4244, 0.9072], ["O", 0.0926, 0.9693, 0.6757], ["O", 0.8427, 0.8106, 0.7144], ["B", 0.0112, 0.3302, 0.8056], ["O", 0.2269, 0.2378, 0.9178], ["O", 0.7259, 0.6645, 0.6597], ["O", 0.0229, 0.063, 0.7536], ["O", 0.4376, 0.258, 0.8313], ["O", 0.0546, 0.5453, 0.7324], ["B", 0.5192, 0.2898, 0.6993], ["B", 0.1009, 0.6589, 0.6473], ["O", 0.2462, 0.095, 0.6361], ["B", 0.1216, 0.9905, 0.8057], ["O", 0.1598, 0.0051, 0.7237], ["B", 0.6757, 0.3656, 0.7671], ["B", 0.5545, 0.3665, 0.8169], ["O", 0.6839, 0.444, 0.8312], ["B", 0.234, 0.2434, 0.9469], ["O", 0.9033, 0.1945, 0.6359], ["O", 0.7036, 0.5007, 0.7671], ["O", 0.0797, 0.4643, 0.7954], ["Y", 0.9751, 0.0588, 0.8498], ["B", 0.6028, 0.1666, 0.7356], ["B", 0.0082, 0.619, 0.7474], ["B", 0.6787, 0.906, 0.9404], ["O", 0.3819, 0.6943, 0.6334], ["O", 0.9581, 0.925, 0.9627], ["O", 0.9555, 0.6881, 0.7319], ["O", 0.3197, 0.6379, 0.9637], ["O", 0.2485, 0.8968, 0.6944], ["B", 0.0432, 0.3595, 0.9185], ["O", 0.5054, 0.0627, 0.957], ["B", 0.4695, 0.9468, 0.939]]}, "structure_after_r2scan": {"lattice_angstrom": [[9.567, 5.524, 0.0], [-9.567, 5.524, 0.0], [0.0, 0.0, 47.004]], "sites_fractional": [["Ga", 0.0077, 0.505, 0.5968], ["Ga", 0.1619, 0.8255, 0.5971], ["Ga", 0.9958, 0.9959, 0.5957], ["Ga", 0.167, 0.333, 0.595], ["Ga", 0.3366, 0.6682, 0.5954], ["Ga", 0.3186, 0.1551, 0.5991], ["Ga", 0.4966, 0.4958, 0.5989], ["Ga", 0.6678, 0.8324, 0.5952], ["Ga", 0.5023, 0.0007, 0.5961], ["Ga", 0.6709, 0.3482, 0.5983], ["Ga", 0.8272, 0.6505, 0.5965], ["Ga", 0.8467, 0.1753, 0.5988], ["N", 0.1729, 0.6681, 0.5819], ["N", 0.3322, 0.9963, 0.5847], ["N", 0.162, 0.1633, 0.5823], ["N", 0.3364, 0.5002, 0.5833], ["N", 0.504, 0.8374, 0.5815], ["N", 0.4916, 0.3245, 0.5855], ["N", 0.6649, 0.663, 0.5838], ["N", 0.8322, 0.0021, 0.5835], ["N", 0.6721, 0.1736, 0.5869], ["N", 0.8407, 0.4963, 0.581], ["N", 0.9934, 0.8257, 0.5836], ["N", 0.0041, 0.3385, 0.5822], ["Ga", 0.1671, 0.6665, 0.5413], ["Ga", 0.3329, 0.9995, 0.5424], ["Ga", 0.1665, 0.1664, 0.5414], ["Ga", 0.3343, 0.5002, 0.5418], ["Ga", 0.5003, 0.8338, 0.5409], ["Ga", 0.4983, 0.3317, 0.5429], ["Ga", 0.6664, 0.6658, 0.542], ["Ga", 0.8333, 0.0009, 0.5419], ["Ga", 0.6686, 0.1687, 0.5431], ["Ga", 0.8348, 0.4996, 0.5408], ["Ga", 0.9987, 0.8316, 0.542], ["Ga", 0.0003, 0.3346, 0.5415], ["N", 0.0, 0.5, 0.528], ["N", 0.1667, 0.8333, 0.528], ["N", 0.0, 0.0, 0.528], ["N", 0.1667, 0.3333, 0.528], ["N", 0.3333, 0.6667, 0.528], ["N", 0.3333, 0.1667, 0.528], ["N", 0.5, 0.5, 0.528], ["N", 0.6667, 0.8333, 0.528], ["N", 0.5, 0.0, 0.528], ["N", 0.6667, 0.3333, 0.528], ["N", 0.8333, 0.6667, 0.528], ["N", 0.8333, 0.1667, 0.528], ["Ga", 0.0, 0.5, 0.4864], ["Ga", 0.1667, 0.8333, 0.4864], ["Ga", 0.0, 0.0, 0.4864], ["Ga", 0.1667, 0.3333, 0.4864], ["Ga", 0.3333, 0.6667, 0.4864], ["Ga", 0.3333, 0.1667, 0.4864], ["Ga", 0.5, 0.5, 0.4864], ["Ga", 0.6667, 0.8333, 0.4864], ["Ga", 0.5, 0.0, 0.4864], ["Ga", 0.6667, 0.3333, 0.4864], ["Ga", 0.8333, 0.6667, 0.4864], ["Ga", 0.8333, 0.1667, 0.4864], ["N", 0.1667, 0.6667, 0.4728], ["N", 0.3333, 1.0, 0.4728], ["N", 0.1667, 0.1667, 0.4728], ["N", 0.3333, 0.5, 0.4728], ["N", 0.5, 0.8333, 0.4728], ["N", 0.5, 0.3333, 0.4728], ["N", 0.6667, 0.6667, 0.4728], ["N", 0.8333, 1.0, 0.4728], ["N", 0.6667, 0.1667, 0.4728], ["N", 0.8333, 0.5, 0.4728], ["N", 0.0, 0.8333, 0.4728], ["N", 1.0, 0.3333, 0.4728], ["Ga", 0.1667, 0.6667, 0.4312], ["Ga", 0.3333, 1.0, 0.4312], ["Ga", 0.1667, 0.1667, 0.4312], ["Ga", 0.3333, 0.5, 0.4312], ["Ga", 0.5, 0.8333, 0.4312], ["Ga", 0.5, 0.3333, 0.4312], ["Ga", 0.6667, 0.6667, 0.4312], ["Ga", 0.8333, 1.0, 0.4312], ["Ga", 0.6667, 0.1667, 0.4312], ["Ga", 0.8333, 0.5, 0.4312], ["Ga", 0.0, 0.8333, 0.4312], ["Ga", 1.0, 0.3333, 0.4312], ["N", 0.0, 0.5, 0.4175], ["N", 0.1667, 0.8333, 0.4175], ["N", 0.0, 0.0, 0.4175], ["N", 0.1667, 0.3333, 0.4175], ["N", 0.3333, 0.6667, 0.4175], ["N", 0.3333, 0.1667, 0.4175], ["N", 0.5, 0.5, 0.4175], ["N", 0.6667, 0.8333, 0.4175], ["N", 0.5, 0.0, 0.4175], ["N", 0.6667, 0.3333, 0.4175], ["N", 0.8333, 0.6667, 0.4175], ["N", 0.8333, 0.1667, 0.4175], ["Ga", 0.0, 0.5, 0.3759], ["Ga", 0.1667, 0.8333, 0.3759], ["Ga", 0.0, 0.0, 0.3759], ["Ga", 0.1667, 0.3333, 0.3759], ["Ga", 0.3333, 0.6667, 0.3759], ["Ga", 0.3333, 0.1667, 0.3759], ["Ga", 0.5, 0.5, 0.3759], ["Ga", 0.6667, 0.8333, 0.3759], ["Ga", 0.5, 0.0, 0.3759], ["Ga", 0.6667, 0.3333, 0.3759], ["Ga", 0.8333, 0.6667, 0.3759], ["Ga", 0.8333, 0.1667, 0.3759], ["N", 0.1667, 0.6667, 0.3623], ["N", 0.3333, 1.0, 0.3623], ["N", 0.1667, 0.1667, 0.3623], ["N", 0.3333, 0.5, 0.3623], ["N", 0.5, 0.8333, 0.3623], ["N", 0.5, 0.3333, 0.3623], ["N", 0.6667, 0.6667, 0.3623], ["N", 0.8333, 1.0, 0.3623], ["N", 0.6667, 0.1667, 0.3623], ["N", 0.8333, 0.5, 0.3623], ["N", 0.0, 0.8333, 0.3623], ["N", 1.0, 0.3333, 0.3623], ["H", 0.3333, 1.0, 0.3406], ["H", 0.1667, 0.1667, 0.3406], ["H", 0.3333, 0.5, 0.3406], ["H", 0.5, 0.8333, 0.3406], ["H", 0.6667, 0.6667, 0.3406], ["H", 0.6667, 0.1667, 0.3406], ["H", 0.8333, 0.5, 0.3406], ["H", 0.0, 0.8333, 0.3406], ["H", 1.0, 0.3333, 0.3406], ["Ga", 0.0001, 0.5069, 0.0003], ["Ga", 0.1684, 0.8308, 0.9989], ["Ga", 0.9988, 0.9993, 0.9998], ["Ga", 0.1669, 0.332, 0.9992], ["Ga", 0.3294, 0.6623, 0.0016], ["Ga", 0.3274, 0.1713, 0.9978], ["Ga", 0.4928, 0.5012, 0.9989], ["Ga", 0.67, 0.8357, 0.0005], ["Ga", 0.4994, 0.0074, 0.0015], ["Ga", 0.6606, 0.3324, 0.0013], ["Ga", 0.8362, 0.6641, 0.0052], ["Ga", 0.8365, 0.1705, 0.9985], ["N", 0.1689, 0.6696, 0.0151], ["N", 0.3337, 0.0065, 0.0131], ["N", 0.1602, 0.1626, 0.0143], ["N", 0.3297, 0.4974, 0.0153], ["N", 0.5022, 0.8375, 0.012], ["N", 0.4954, 0.3368, 0.0134], ["N", 0.6684, 0.6679, 0.0128], ["N", 0.8332, 0.0025, 0.0135], ["N", 0.6687, 0.1677, 0.0134], ["N", 0.829, 0.4961, 0.015], ["N", 0.0027, 0.8323, 0.0135], ["N", 0.0007, 0.3385, 0.0121], ["Ga", 0.1671, 0.6674, 0.0556], ["Ga", 0.3331, 0.0018, 0.0547], ["Ga", 0.1664, 0.1665, 0.055], ["Ga", 0.3323, 0.4987, 0.0556], ["Ga", 0.5, 0.8339, 0.0549], ["Ga", 0.4981, 0.3336, 0.0547], ["Ga", 0.6655, 0.666, 0.0554], ["Ga", 0.8341, 0.0012, 0.055], ["Ga", 0.6676, 0.1667, 0.0552], ["Ga", 0.8329, 0.4985, 0.0562], ["Ga", 0.0021, 0.8347, 0.0555], ["Ga", 0.0009, 0.3343, 0.0543], ["N", 0.0, 0.5, 0.0689], ["N", 0.1667, 0.8333, 0.0689], ["N", 0.0, 0.0, 0.0689], ["N", 0.1667, 0.3333, 0.0689], ["N", 0.3333, 0.6667, 0.0689], ["N", 0.3333, 0.1667, 0.0689], ["N", 0.5, 0.5, 0.0689], ["N", 0.6667, 0.8333, 0.0689], ["N", 0.5, 0.0, 0.0689], ["N", 0.6667, 0.3333, 0.0689], ["N", 0.8333, 0.6667, 0.0689], ["N", 0.8333, 0.1667, 0.0689], ["Ga", 0.0, 0.5, 0.1105], ["Ga", 0.1667, 0.8333, 0.1105], ["Ga", 0.0, 0.0, 0.1105], ["Ga", 0.1667, 0.3333, 0.1105], ["Ga", 0.3333, 0.6667, 0.1105], ["Ga", 0.3333, 0.1667, 0.1105], ["Ga", 0.5, 0.5, 0.1105], ["Ga", 0.6667, 0.8333, 0.1105], ["Ga", 0.5, 0.0, 0.1105], ["Ga", 0.6667, 0.3333, 0.1105], ["Ga", 0.8333, 0.6667, 0.1105], ["Ga", 0.8333, 0.1667, 0.1105], ["N", 0.1667, 0.6667, 0.1241], ["N", 0.3333, 1.0, 0.1241], ["N", 0.1667, 0.1667, 0.1241], ["N", 0.3333, 0.5, 0.1241], ["N", 0.5, 0.8333, 0.1241], ["N", 0.5, 0.3333, 0.1241], ["N", 0.6667, 0.6667, 0.1241], ["N", 0.8333, 1.0, 0.1241], ["N", 0.6667, 0.1667, 0.1241], ["N", 0.8333, 0.5, 0.1241], ["N", 0.0, 0.8333, 0.1241], ["N", 1.0, 0.3333, 0.1241], ["Ga", 0.1667, 0.6667, 0.1658], ["Ga", 0.3333, 1.0, 0.1658], ["Ga", 0.1667, 0.1667, 0.1658], ["Ga", 0.3333, 0.5, 0.1658], ["Ga", 0.5, 0.8333, 0.1658], ["Ga", 0.5, 0.3333, 0.1658], ["Ga", 0.6667, 0.6667, 0.1658], ["Ga", 0.8333, 1.0, 0.1658], ["Ga", 0.6667, 0.1667, 0.1658], ["Ga", 0.8333, 0.5, 0.1658], ["Ga", 0.0, 0.8333, 0.1658], ["Ga", 1.0, 0.3333, 0.1658], ["N", 0.0, 0.5, 0.1794], ["N", 0.1667, 0.8333, 0.1794], ["N", 0.0, 0.0, 0.1794], ["N", 0.1667, 0.3333, 0.1794], ["N", 0.3333, 0.6667, 0.1794], ["N", 0.3333, 0.1667, 0.1794], ["N", 0.5, 0.5, 0.1794], ["N", 0.6667, 0.8333, 0.1794], ["N", 0.5, 0.0, 0.1794], ["N", 0.6667, 0.3333, 0.1794], ["N", 0.8333, 0.6667, 0.1794], ["N", 0.8333, 0.1667, 0.1794], ["Ga", 0.0, 0.5, 0.221], ["Ga", 0.1667, 0.8333, 0.221], ["Ga", 0.0, 0.0, 0.221], ["Ga", 0.1667, 0.3333, 0.221], ["Ga", 0.3333, 0.6667, 0.221], ["Ga", 0.3333, 0.1667, 0.221], ["Ga", 0.5, 0.5, 0.221], ["Ga", 0.6667, 0.8333, 0.221], ["Ga", 0.5, 0.0, 0.221], ["Ga", 0.6667, 0.3333, 0.221], ["Ga", 0.8333, 0.6667, 0.221], ["Ga", 0.8333, 0.1667, 0.221], ["N", 0.1667, 0.6667, 0.2346], ["N", 0.3333, 1.0, 0.2346], ["N", 0.1667, 0.1667, 0.2346], ["N", 0.3333, 0.5, 0.2346], ["N", 0.5, 0.8333, 0.2346], ["N", 0.5, 0.3333, 0.2346], ["N", 0.6667, 0.6667, 0.2346], ["N", 0.8333, 1.0, 0.2346], ["N", 0.6667, 0.1667, 0.2346], ["N", 0.8333, 0.5, 0.2346], ["N", 0.0, 0.8333, 0.2346], ["N", 1.0, 0.3333, 0.2346], ["H", 0.3333, 1.0, 0.2563], ["H", 0.1667, 0.1667, 0.2563], ["H", 0.3333, 0.5, 0.2563], ["H", 0.5, 0.8333, 0.2563], ["H", 0.6667, 0.6667, 0.2563], ["H", 0.6667, 0.1667, 0.2563], ["H", 0.8333, 0.5, 0.2563], ["H", 0.0, 0.8333, 0.2563], ["H", 1.0, 0.3333, 0.2563], ["B", 0.4096, 0.6079, 0.9503], ["O", 0.1439, 0.6902, 0.9256], ["O", 0.1706, 0.3103, 0.9613], ["O", 0.2504, 0.5265, 0.7121], ["Y", 0.328, 0.4225, 0.6763], ["B", 0.1176, 0.0214, 0.6475], ["O", 0.6348, 0.6442, 0.9065], ["O", 0.1437, 0.6743, 0.6754], ["B", 0.36, 0.657, 0.7011], ["O", 0.0782, 0.6075, 0.8245], ["B", 0.2002, 0.4019, 0.8503], ["O", 0.5547, 0.9068, 0.9457], ["B", 0.0457, 0.5777, 0.9417], ["O", 0.7517, 0.0401, 0.8559], ["O", 0.7569, 0.9435, 0.7659], ["O", 0.1758, 0.7507, 0.8645], ["O", 0.5213, 0.8495, 0.8746], ["O", 0.4334, 0.3443, 0.699], ["O", 0.2782, 0.5381, 0.853], ["O", 0.6133, 0.2611, 0.9152], ["B", 0.2531, 0.3549, 0.8975], ["B", 0.8634, 0.1425, 0.9332], ["B", 0.5367, 0.1748, 0.7864], ["B", 0.5952, 0.2347, 0.9437], ["Y", 0.8541, 0.1605, 0.7562], ["O", 0.1299, 0.2121, 0.7087], ["O", 0.7919, 0.2763, 0.6873], ["O", 0.9049, 0.8416, 0.7623], ["O", 0.3133, 0.1996, 0.9604], ["O", 0.0318, 0.536, 0.635], ["O", 0.4332, 0.6409, 0.9217], ["O", 0.1051, 0.3333, 0.8278], ["O", 0.167, 0.3388, 0.6339], ["O", 0.4287, 0.1097, 0.8055], ["O", 0.639, 0.8332, 0.6349], ["B", 0.1768, 0.9766, 0.6971], ["O", 0.3612, 0.8917, 0.9221], ["O", 0.7389, 0.5094, 0.9208], ["B", 0.7357, 0.63, 0.9198], ["O", 0.9967, 0.4454, 0.9322], ["B", 0.2445, 0.7869, 0.6904], ["O", 0.0173, 0.7816, 0.8353], ["O", 0.9886, 0.9812, 0.6348], ["O", 0.7223, 0.5056, 0.6257], ["O", 0.2277, 0.0953, 0.826], ["O", 0.8831, 0.1255, 0.7032], ["B", 0.6376, 0.5678, 0.7754], ["O", 0.6758, 0.407, 0.8747], ["O", 0.528, 0.4828, 0.7928], ["O", 0.6839, 0.1136, 0.7246], ["O", 0.6421, 0.3729, 0.6795], ["B", 0.371, 0.1744, 0.8204], ["O", 0.6305, 0.3168, 0.7914], ["O", 0.834, 0.6511, 0.8677], ["O", 0.4828, 0.5506, 0.9623], ["O", 0.9644, 0.233, 0.9154], ["O", 0.5498, 0.1115, 0.7633], ["B", 0.6369, 0.9432, 0.8651], ["O", 0.5071, 0.4923, 0.6389], ["O", 0.6219, 0.1882, 0.6509], ["Y", 0.8082, 0.8761, 0.6735], ["O", 0.2287, 0.8703, 0.9626], ["B", 0.5083, 0.8177, 0.6375], ["O", 0.0243, 0.6437, 0.7775], ["O", 0.3501, 0.7755, 0.7026], ["O", 0.0258, 0.3455, 0.7259], ["B", 0.1215, 0.4866, 0.7245], ["O", 0.1255, 0.7869, 0.6345], ["B", 0.4912, 0.5702, 0.9069], ["B", 0.8507, 0.849, 0.951], ["B", 0.6077, 0.0596, 0.6559], ["O", 0.8386, 0.7402, 0.9359], ["B", 0.0385, 0.2866, 0.648], ["O", 0.0013, 0.5972, 0.9673], ["O", 0.9128, 0.8954, 0.8594], ["O", 0.4068, 0.4508, 0.894], ["B", 0.0457, 0.566, 0.7974], ["B", 0.6936, 0.2874, 0.6731], ["O", 0.5402, 0.2276, 0.7209], ["B", 0.7589, 0.141, 0.6979], ["B", 0.6522, 0.5532, 0.6445], ["O", 0.7766, 0.0084, 0.9219], ["O", 0.7175, 0.844, 0.9592], ["O", 0.1863, 0.2997, 0.8697], ["O", 0.5134, 0.9537, 0.6372], ["B", 0.0256, 0.9807, 0.7721], ["O", 0.9059, 0.1984, 0.8027], ["O", 0.6517, 0.3334, 0.9635], ["Y", 0.2989, 0.682, 0.8847], ["B", 0.2368, 0.8171, 0.9379], ["B", 0.1173, 0.1153, 0.7279], ["O", 0.1531, 0.9779, 0.7784], ["O", 0.4587, 0.6449, 0.6876], ["B", 0.7262, 0.5276, 0.8583], ["B", 0.914, 0.7857, 0.7341], ["B", 0.9209, 0.7816, 0.854], ["O", 0.0053, 0.0086, 0.8027], ["O", 0.7543, 0.3291, 0.7496], ["B", 0.0933, 0.7165, 0.8418], ["O", 0.0648, 0.3229, 0.6761], ["B", 0.6759, 0.3943, 0.9033], ["B", 0.7639, 0.8295, 0.7656], ["O", 0.8331, 0.1653, 0.96], ["O", 0.6571, 0.6966, 0.7691], ["B", 0.0224, 0.2497, 0.7028], ["O", 0.6719, 0.0272, 0.6763], ["O", 0.1837, 0.4414, 0.9077], ["O", 0.094, 0.9834, 0.6757], ["O", 0.8539, 0.8157, 0.7132], ["B", 0.0129, 0.3284, 0.8072], ["O", 0.2344, 0.2507, 0.9176], ["O", 0.7332, 0.6711, 0.6583], ["O", 0.0423, 0.0935, 0.753], ["O", 0.4398, 0.3093, 0.8291], ["O", 0.097, 0.585, 0.735], ["B", 0.5373, 0.3161, 0.701], ["B", 0.0985, 0.6651, 0.6478], ["O", 0.246, 0.0992, 0.6357], ["B", 0.1383, 0.019, 0.8047], ["O", 0.1733, 0.0315, 0.7227], ["B", 0.707, 0.3919, 0.7678], ["B", 0.5479, 0.4291, 0.8176], ["O", 0.6665, 0.5202, 0.8326], ["B", 0.24, 0.2534, 0.9465], ["O", 0.9104, 0.2043, 0.636], ["O", 0.7219, 0.522, 0.7634], ["O", 0.0262, 0.4359, 0.7901], ["Y", 0.9661, 0.0944, 0.8428], ["B", 0.6247, 0.1922, 0.7377], ["B", 0.0323, 0.6456, 0.7486], ["B", 0.6812, 0.922, 0.941], ["O", 0.3835, 0.7044, 0.6334], ["O", 0.9678, 0.9506, 0.9621], ["O", 0.9861, 0.7164, 0.732], ["O", 0.3222, 0.6435, 0.9635], ["O", 0.2519, 0.9128, 0.6936], ["B", 0.0539, 0.3747, 0.919], ["O", 0.5164, 0.0911, 0.9527], ["B", 0.4783, 0.9685, 0.9381]]}, "definitions": "The barrier for holes is the channel's valence edge less the insulator's, and that for electrons is the insulator's conduction edge less the channel's. By our own rule, the glass's valence edge passes over one filled level for every 20 anions, which in oxides usually puts it 0.2 to 0.7 eV under the highest, and with nitrogen can put it further. Its conduction edge passes over up to as many empty levels that are spread over fewer than ten atoms.", "run_times": ["r²SCAN and HSE06 on the channel's crystal (4 atoms): 11 s on 16 vCPUs (Intel Xeon).", "melt, quench and vibrations of the glass with PET-MAD, 6 runs (125 atoms): 1,963 to 2,619 s each on 4 vCPUs (AMD EPYC).", "r²SCAN relaxation of the glass in the DFT code, 6 runs (125 atoms): 328 to 1,206 s each on 16 vCPUs (Intel Xeon).", "levels of the glass in the DFT code, once with HSE06 and twice with dielectric-dependent PBE0, 6 runs (125 atoms): 418 to 707 s each on 16 vCPUs (Intel Xeon).", "melt and quench of the insulator on the channel with PET-MAD, 10 runs (307 atoms): 665 to 2,679 s each on 16 vCPUs (AMD EPYC, Intel Xeon).", "r²SCAN relaxation of the stack in the DFT code, 10 runs (397 atoms): 357 to 1,214 s each on 16 vCPUs (Intel Xeon)."]}